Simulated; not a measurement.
{"formula": "ZnS", "space_group": "P6_3mc", "property": "point defect", "of": {"defect": "In on Zn's site", "site": ["Zn", "2b", "1/3", "2/3", 0.1001]}, "method": {"name": "HSE06 supercell at one k-point, with the atoms held where r²SCAN left them after a search in PBEsol, and corrected for its size", "program": "VASP 6.6.1, with our DFT code for the band gap and the permittivities, and pydefect 0.10.1 for the correction", "known_error": "Twenty donors' levels were 0.13 eV from measured ones on average, but the eight deeper than 0.1 eV were 0.3 off and the worst 1.2."}, "notes": ["Only the nearest neighbours are listed, so longer bonds may be left out.", "The remaining notes are on the crystal's structure and ground state.", "The gap in r²SCAN is typically 20 to 30% too narrow, by our tests."], "caution": "Some of these results are doubtful; see the notes after them.", "values": {"host_band_gap_eV": 3.38, "stable_charges": null, "transition_levels": [{"charges": "+1/0", "above_valence_band_eV": null, "below_conduction_band_eV": null}, {"charges": "0/-1", "above_valence_band_eV": null, "below_conduction_band_eV": null}]}, "structure": {"cell": {"a": 3.811, "c": 31.137}, "sites": [["Zn", "2a", 0, 0, 0], ["Zn", "2a", 0, 0, 0.2002], ["Zn", "2b", "1/3", "2/3", 0.1001], ["Zn", "2b", "1/3", "2/3", 0.4001], ["Zn", "2b", "1/3", "2/3", 0.8001], ["S", "2a", 0, 0, 0.0749], ["S", "2a", 0, 0, 0.2751], ["S", "2b", "1/3", "2/3", 0.1752], ["S", "2b", "1/3", "2/3", 0.475], ["S", "2b", "1/3", "2/3", 0.8751]], "relaxed_in": "r²SCAN", "starting_structure": "a measured one from the Crystallography Open Database"}, "ground_state": {"method": "r²SCAN", "program": "our DFT code", "energy_above_hull_meV_per_atom": 0, "magnetic_order": "none"}, "notes_on_the_results": {"notes": ["Charges from +1 to −1 were calculated, in a supercell of 180 atoms whose images lie 11.4 Å apart. There, at one mean-value k-point, away from Γ, VASP relaxed 14 defect structures with PBEsol, and then, with r²SCAN, the best at each charge that the defect held. A relaxation stops, often at its first step in the second functional, once it is predicted to gain under 4 meV more in the first or 8 meV in the second, and that gain is counted. One that runs out of steps may have up to 50 meV left. The size correction (after Kumagai and Oba) uses a static permittivity of 8.5 to 8.6 by axis. Of three sites it is on the one that is lowest at a charge of +1, by 0.00 and 0.02 eV in PBEsol. Its other charges were started only there, and on another site its levels may differ. Of the five sites that Zn has, only three were calculated.", "VASP then ran HSE06 on four of the defect's structures and on the perfect cell, with the atoms held. Those are the states that were stable in r²SCAN or might become so, and the hybrid hasn't tested any other charge. The valence-band top is the perfect cell's highest level, moved by r²SCAN's step from its k-point to the true top, and the gap of 3.4 eV is HSE06's by our DFT code.", "As the Fermi level rises through the gap, the defect's charge seems to go from +1 to 0, then −1. (+1/0) isn't settled: at a charge of 0, the study in r²SCAN, with self-interaction taken out, traps its electron, and the hybrid binds it less than that study does, and by under 0.6 eV if at all, on a structure from that study. Whatever that state's energy, the charges +1 and −1 cross 3.20 eV above the valence-band top and 0.18 eV below the conduction-band bottom, so the donor level is at least that deep. (0/−1) isn't settled: at a charge of 0, the study in r²SCAN, with self-interaction taken out, traps its electron, and the hybrid binds it less than that study does, and by under 0.6 eV if at all, on a structure from that study. The charge of −1 may not be stable at all, since the state at a charge of 0 may lie lower.", "Counting from the valence-band top, the study from r²SCAN's energies, in the same gap, has (+1/0) at 2.76 eV. That study's energy at a charge of 0 isn't plain r²SCAN's, whose self-interaction tends to spread a carrier. The trapped electron's energy is taken from its orbital, as calculated in the same structure without that carrier. Not all of that study's levels are settled.", "At a charge of +1, it has 4 S at 2.46 Å, where Zn had 4 S at 2.34 Å. At a charge of −1, it has 4 S at 2.66 to 3.14 Å and 2 Zn at 3.08 Å, where Zn had 4 S at 2.34 Å, and lies 1.1 Å off the site.", "With self-interaction taken out, the study in r²SCAN traps an electron 0.62 eV from the conduction-band bottom, at a charge of 0. Methods can differ by half an eV or more on such a carrier, even on one structure.", "These further numbers aren't settled. A state at a charge of 0 isn't counted, since a carrier is bound less than in r²SCAN with its self-interaction taken out. If it is counted, then by HSE06's own states, at +1, 0 and −1, (+1/0) lies 0.18 eV below the conduction-band bottom, and (0/−1) lies 0.18 eV below the conduction-band bottom.", "No starting structure put a second electron into the first one's distortion, so a state with two may lie lower than any here, which would deepen its level or add one.", "HSE06 often makes so wide a gap too narrow, by a few tenths of an eV or, in the widest, by over 2 eV, so levels may lie further from one edge or both than is given, and one just inside the true gap may be missed.", "Another form of this crystal is 1 meV per atom lower, so this one may be unstable to a distortion that this supercell can't hold."]}, "run_times": {"this_property": ["Our DFT code, r²SCAN single point (20 atoms, 36 k-points): 9 s on 4 vCPUs (AMD EPYC).", "Our DFT code, HSE06 single point (20 atoms, 36 k-points): 36 s on 16 vCPUs (AMD EPYC).", "Our DFT code, r²SCAN single point with band energies (20 atoms, 64 k-points, bands at 4 k-points): 15 s on 4 vCPUs (AMD EPYC).", "Our DFT code, r²SCAN DFPT Γ-point phonons, permittivity and Born charges with their ground state (20 atoms, 49 k-points, further k-points of its own for the field's response): 92 s on 16 vCPUs (AMD EPYC).", "pydefect, finite-size charge corrections, 23 runs: 3 to 13 s each on 4 vCPUs, summing to 1.7 min.", "Its runs, timed or not, include those on the perfect crystal, and the semilocal search for the defect's structures."]}}